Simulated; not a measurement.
{"material": "amorphous Al₆₁Ge₃₄B₅ oxide", "family": "silicate glasses and oxynitrides", "design": {"base": "Al", "second": "Ge", "second_percent": 34, "third": "B", "third_percent": 5, "fourth": null, "fourth_percent": 0, "nitrogen": 0}, "nominal_atomic_percent": {"Al": 22.85, "B": 1.87, "Ge": 12.73, "O": 62.55}, "method": "One cell of this glass, which learned potentials quenched from the melt and DFT then relaxed. One cell's values scatter about the glass's. Springs kept the hot anions from pairing. So fast a quench leaves more disorder than a real glass has, and the composition may really crystallise or unmix. VASP then calculated the cells in r²SCAN+rVV10 at one k-point, without spin. A cell counts as relaxed if no force is over 0.15 eV/Å. A learned potential proposes how the ions follow a strain or a field, and directions in which it slides are pinned. That can leave one cell's modulus a fifth too high. The moduli are Voigt's averages, an upper bound. Neighbours are counted within 1.32 times the cation's usual distance to its three nearest anions, and their means are over the cations. The mean bond length averages each kind of bond's median. The formation energy is from the elements' crystals and molecules, whose runs had their own cutoff and k-meshes, with no correction. The electrons' responses are plain r²SCAN's. The spectrum is of independent electrons on a finer mesh, with the empty bands raised by HSE06's shift. Tauc's line is fitted where α is 30,000 to 200,000 per cm, and no gap is given where it ends well below the cells' lowest transitions. The index is at 633 nm, from ε∞ in a finite field, with that spectrum's dispersion.", "check_against_measurements": {"summary": "Against measurements on dense films and bulk glasses of oxides and oxynitrides, this method's mean error, and its root-mean-square error in a change, were: density 1% low and 5% (45 cases); Young's modulus 18% low and 21% (29 cases); index 1% high and 3% (34 cases); dielectric constant κ 3% low and 37% (76 cases); Tauc gap 13% low and 23% (31 cases, and 1 with no value). Over amorphous materials of all sorts, they were 1% high and 2% for 50 bond lengths, and 1% high and 13% for 53 coordination numbers. No formation energy or thermal conductivity was compared.", "properties": {"density": {"bar": "met", "least_change_taken_as_resolved": "12%"}, "Young's modulus": {"bar": "missed, with an error in a change of 21% (23% among films), against a bar of 11% and 64% for predicting no change", "least_change_taken_as_resolved": "26%"}, "refractive index": {"bar": "missed, with an error in a change of 4.1% among films, against a bar of 3.5% and 19% for predicting no change", "least_change_taken_as_resolved": "7%"}, "dielectric constant κ": {"bar": "missed, with an error in a change of 37% (45% among films), against a bar of 15% and 90% for predicting no change", "least_change_taken_as_resolved": "45%"}, "Tauc gap": {"bar": "missed, with an error in a change of 23%, against a bar of 9% and 39% for predicting no change", "least_change_taken_as_resolved": "26%"}, "mean bond length": {"bar": "missed, with an error in a change of 2.7% among films, against a bar of 2% and 22% for predicting no change", "least_change_taken_as_resolved": "4%"}, "mean coordination number": {"bar": "missed, with an error in a change of 13% (15% among films), against a bar of 10% and 69% for predicting no change", "least_change_taken_as_resolved": "17%"}}}, "atoms_in_the_cell": {"Al": 23, "B": 1, "Ge": 13, "O": 62}, "density_g_per_cm3": 3.774, "youngs_modulus_gpa": 126.333, "mean_coordination": 4.595, "mean_bond_length_angstrom": 1.803, "formation_energy_ev_per_atom": -2.615, "static_dielectric_constant": 8.496, "refractive_index": 1.719, "tauc_gap_ev": 4.604, "bulk_modulus_gpa": 81.842, "shear_modulus_gpa": 50.829, "electronic_dielectric_constant": 2.901, "hse06_gap_between_levels_at_gamma_ev": 4.513, "failures": [], "structure_from_the_learned_potential": {"cubic_cell_side_angstrom": 10.436, "positions_angstrom": {"Al": [[3.38, 0.949, 7.662], [7.809, 2.769, 6.614], [4.312, 9.758, 5.465], [6.752, 10.222, 0.956], [4.979, 1.119, 2.82], [8.047, 6.659, 4.855], [1.81, 4.085, 4.864], [3.595, 4.347, 7.289], [2.115, 5.491, 1.849], [4.104, 0.044, 10.211], [7.177, 4.232, 0.595], [5.069, 6.932, 5.494], [0.907, 6.329, 6.433], [1.558, 2.924, 9.174], [4.831, 2.482, 5.27], [6.884, 3.861, 3.692], [10.422, 1.156, 8.015], [5.884, 7.274, 10.414], [8.561, 7.816, 1.738], [1.46, 5.828, 9.033], [9.283, 4.387, 8.282], [3.603, 3.52, 2.936], [9.05, 2.268, 2.099]], "B": [[9.481, 4.634, 5.247]], "Ge": [[9.835, 10.389, 0.618], [5.142, 6.111, 2.316], [3.501, 8.083, 8.194], [9.012, 9.064, 6.508], [1.447, 9.602, 5.481], [6.555, 10.384, 7.999], [6.285, 5.606, 7.685], [1.996, 1.383, 1.358], [9.852, 4.993, 0.926], [2.574, 7.639, 3.83], [5.582, 2.673, 8.97], [10.139, 1.554, 4.978], [7.021, 9.32, 4.056]], "O": [[8.4, 4.964, 4.455], [6.866, 1.775, 7.914], [8.682, 4.731, 10.042], [9.317, 7.424, 5.944], [6.139, 5.521, 3.633], [7.93, 7.875, 3.493], [5.072, 0.403, 1.218], [4.902, 7.648, 1.606], [1.074, 2.539, 5.241], [1.74, 1.529, 8.116], [4.782, 0.834, 4.571], [10.238, 2.935, 8.724], [8.952, 2.085, 3.854], [0.011, 5.698, 7.993], [1.942, 7.216, 8.061], [2.905, 9.326, 4.137], [1.453, 7.75, 5.332], [5.193, 0.024, 6.945], [2.07, 2.791, 0.366], [1.057, 5.584, 0.333], [6.588, 3.029, 5.346], [0.319, 10.419, 4.426], [3.185, 1.799, 2.591], [7.53, 4.282, 7.745], [2.521, 10.391, 0.584], [8.046, 9.945, 5.309], [0.274, 1.043, 1.755], [4.085, 8.102, 6.518], [7.958, 9.362, 7.882], [0.204, 9.696, 6.917], [10.212, 3.465, 1.542], [2.771, 0.015, 6.246], [5.077, 4.291, 8.572], [0.222, 5.285, 5.051], [7.728, 3.548, 2.131], [4.794, 5.545, 6.646], [6.739, 6.74, 8.883], [3.947, 6.606, 4.108], [1.774, 7.082, 2.446], [2.414, 4.389, 8.697], [3.601, 3.607, 4.693], [9.134, 6.206, 1.87], [6.46, 2.8, 10.414], [6.264, 5.689, 0.876], [8.305, 0.838, 1.037], [1.876, 4.282, 3.077], [6.005, 10.081, 9.628], [6.697, 0.046, 2.851], [4.223, 1.585, 9.214], [5.564, 8.63, 4.701], [9.235, 1.436, 6.603], [9.295, 3.828, 6.311], [7.214, 8.453, 0.781], [6.781, 6.673, 6.077], [3.846, 4.962, 1.811], [3.388, 9.756, 8.69], [10.043, 0.176, 9.388], [4.291, 7.317, 9.503], [9.883, 8.83, 1.298], [2.26, 5.113, 6.281], [4.06, 2.564, 6.908], [5.381, 2.881, 3.072]]}}, "structure_relaxed_by_dft": {"cubic_cell_side_angstrom": 10.415, "positions_angstrom": {"Al": [[3.372, 0.945, 7.65], [7.791, 2.758, 6.608], [4.307, 9.738, 5.452], [6.733, 10.206, 0.951], [4.975, 1.122, 2.817], [8.029, 6.64, 4.839], [1.807, 4.079, 4.857], [3.587, 4.346, 7.271], [2.113, 5.464, 1.825], [4.087, 0.043, 10.195], [7.155, 4.229, 0.591], [5.068, 6.915, 5.47], [0.891, 6.327, 6.411], [1.553, 2.924, 9.166], [4.827, 2.479, 5.262], [6.884, 3.858, 3.69], [10.405, 1.153, 7.999], [5.873, 7.268, 10.399], [8.539, 7.798, 1.744], [1.453, 5.827, 9.002], [9.259, 4.381, 8.27], [3.604, 3.516, 2.932], [9.026, 2.254, 2.089]], "B": [[9.467, 4.611, 5.232]], "Ge": [[9.823, 10.361, 0.619], [5.127, 6.116, 2.33], [3.489, 8.07, 8.169], [9.004, 9.031, 6.509], [1.451, 9.585, 5.452], [6.543, 10.351, 7.986], [6.276, 5.609, 7.678], [1.989, 1.381, 1.373], [9.824, 4.98, 0.928], [2.566, 7.625, 3.797], [5.562, 2.673, 8.945], [10.112, 1.547, 4.966], [7.01, 9.311, 4.051]], "O": [[8.382, 4.944, 4.443], [6.856, 1.764, 7.897], [8.653, 4.727, 10.021], [9.315, 7.387, 5.939], [6.136, 5.523, 3.65], [7.919, 7.863, 3.489], [5.054, 0.405, 1.221], [4.886, 7.652, 1.601], [1.078, 2.525, 5.228], [1.737, 1.535, 8.102], [4.783, 0.832, 4.566], [10.213, 2.932, 8.718], [8.917, 2.085, 3.848], [0.006, 5.686, 7.966], [1.928, 7.211, 8.027], [2.9, 9.314, 4.117], [1.446, 7.725, 5.296], [5.176, 0.017, 6.936], [2.077, 2.792, 0.377], [1.053, 5.565, 0.319], [6.575, 3.023, 5.338], [0.305, 10.39, 4.399], [3.181, 1.793, 2.605], [7.508, 4.269, 7.735], [2.503, 10.366, 0.586], [8.031, 9.925, 5.315], [0.263, 1.046, 1.769], [4.072, 8.084, 6.489], [7.95, 9.327, 7.885], [0.217, 9.682, 6.898], [10.193, 3.448, 1.533], [2.772, 0.022, 6.226], [5.055, 4.3, 8.568], [0.23, 5.259, 5.027], [7.714, 3.547, 2.122], [4.791, 5.533, 6.621], [6.742, 6.741, 8.881], [3.944, 6.592, 4.082], [1.779, 7.065, 2.403], [2.41, 4.385, 8.679], [3.598, 3.607, 4.691], [9.122, 6.194, 1.883], [6.45, 2.793, 10.39], [6.253, 5.687, 0.887], [8.285, 0.838, 1.021], [1.874, 4.27, 3.069], [5.98, 10.051, 9.614], [6.693, 0.062, 2.845], [4.208, 1.579, 9.2], [5.548, 8.612, 4.68], [9.215, 1.429, 6.599], [9.275, 3.815, 6.305], [7.2, 8.44, 0.783], [6.778, 6.685, 6.076], [3.845, 4.947, 1.801], [3.366, 9.739, 8.676], [10.039, 0.16, 9.366], [4.286, 7.295, 9.476], [9.867, 8.808, 1.317], [2.255, 5.108, 6.269], [4.068, 2.56, 6.905], [5.376, 2.88, 3.072]]}}, "run_times": ["melt and quench on the learned potential PET-MAD-S 1.6 (with VASP's single points, to correct its pressure), 6 runs (96 to 104 atoms): 7,726 to 10,232 s each on 4 vCPUs (AMD EPYC).", "r²SCAN+rVV10 relaxation in VASP, 6 runs (96 to 104 atoms): 420 to 774 s each on 16 vCPUs (AMD EPYC, Intel Xeon).", "r²SCAN response to a field in VASP, 4 runs (96 to 104 atoms): 414 to 2,269 s each on 16 vCPUs (AMD EPYC, Intel Xeon).", "r²SCAN+rVV10 force constants in VASP, 4 runs (96 to 104 atoms): 928 to 1,164 s each on 16 vCPUs (AMD EPYC).", "r²SCAN+rVV10 elastic constants in VASP, 6 runs (96 to 104 atoms): 1,244 to 1,826 s each on 16 vCPUs (AMD EPYC, Intel Xeon).", "HSE06 levels in VASP, 4 runs (96 to 104 atoms): 101 to 277 s each on 16 vCPUs (AMD EPYC, Intel Xeon).", "r²SCAN optical spectrum in VASP, 4 runs (96 to 104 atoms): 363 to 626 s each on 16 vCPUs (AMD EPYC, Intel Xeon)."]}